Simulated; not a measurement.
{"formula": "Fr4PuO5", "space_group": "I4", "property": "effective masses", "method": {"name": "r²SCAN+rVV10 without spin–orbit coupling or phonons, as the bare bands' conductivity masses, averaged over each edge's carriers at 300 K", "program": "The DFT code and BoltzTraP2 26.3.1"}, "notes": ["A carrier's mass is the harmonic mean over directions.", "The distance to the next band is the least at one k-point, among the states within 0.1 eV of the edge.", "The masses are averaged over magnetic domains.", "The moments are held in their order, which a real crystal may have lost at 300 K. Another order, even of nearly the same energy, can halve or double a heavy mass.", "Values are capped at 50 mₑ. A heavier mass is only rough, and the interpolation's noise can make it far too light.", "In reality an actinide's 5f bands are much changed by spin–orbit coupling and by correlation, which are left out, so the figures for any edge that is made of them are only a rough guide.", "The remaining notes are on the crystal's structure and ground state.", "Nearly all the compounds of Fr from which the hull is built are copies of like elements' compounds, so a missing competing phase is likelier than usual.", "A partly filled 5f shell has several states in r²SCAN, and a calculation can end in one that is up to 0.1 eV per atom above the lowest, with another gap and another ranking of the magnetic orders.", "r²SCAN puts the filled 5f levels of plutonium too high and the empty ones too low, so the real gap may be much wider than r²SCAN's, as it was by 1.5 to 2 eV in our tests of three dioxides.", "r²SCAN+rVV10 can choose the wrong magnetic order, or give one to a crystal that really has none."], "caution": "Some of these results are doubtful; see the notes after them.", "structure": {"cell": {"a": 9.056, "c": 6.077}, "sites": [["Fr", "8c", 0.0925, 0.2993, 0], ["Pu", "2a", 0, 0, 0.4771], ["O", "2a", 0, 0, 0.1375], ["O", "8c", 0.0753, 0.2061, 0.5031]], "relaxed_in": "r²SCAN+rVV10", "starting_structure": "a guess, made by putting other elements into another crystal's structure, with its cell estimated from like compounds, by learned potentials and a fit to DFT's volumes"}, "values": {"electron_mass_mₑ": "over 50", "electron_density_of_states_mass_mₑ": 20, "effective_density_of_conduction_states_at_300_K_per_cm3": 2.2e+21, "distance_to_the_next_conduction_band_of_its_spin_eV": 0.1, "hole_mass_mₑ": "over 50", "hole_masses_by_direction_mₑ": {"in the ab plane": "over 50", "along c": 35}, "hole_density_of_states_mass_mₑ": 22, "effective_density_of_valence_states_at_300_K_per_cm3": 2.5e+21, "distance_to_the_next_valence_band_of_its_spin_eV": 0.75}, "ground_state": {"method": "r²SCAN+rVV10", "program": "dft", "energy_above_hull_meV_per_atom": 11, "magnetic_order": "antiferromagnetic"}, "notes_on_the_results": {"notes": ["Electrons: 190 mₑ in all directions. Their density-of-states mass, with all bands and valleys, is 19.6 mₑ. At the edge's own wavevector, the next band of its spin lies 0.16 eV higher. Among the states within 0.1 eV of the edge, that vertical distance falls to about 0.10 eV.", "Holes: 250 mₑ in the ab plane and 34.8 along c, with a harmonic mean of 82. Their density-of-states mass, with all bands and valleys, is 21.6 mₑ. At the edge's own wavevector, the next band of its spin lies 0.98 eV lower. Among the states within 0.1 eV of the edge, that vertical distance falls to about 0.75 eV.", "The gap of these bands, 1.36 eV, is well under HSE06's, 3.11, so their edges may be other states than the real ones, or have other shapes.", "The magnetic cell is twice as large as the crystal's primitive cell. That folds the bands, so the next band can be the same one, brought from another wavevector.", "The remaining notes are on the crystal's structure and ground state.", "The ground state's moments on plutonium are the spins alone, without the orbital moments that spin–orbit coupling brings. The real moments on plutonium, and their order, may be quite different, or they may vanish."], "on_the_method": {"known_error": "We have no test on magnets or on bands as narrow as its electrons' and holes', whose masses depend strongly on the functional, and whose real carriers often hop as small polarons."}}, "run_times": {"this_property": ["r²SCAN+rVV10 single point with band energies, 5 runs (20 atoms, 96 k-points, spin-polarised): from 64 s (bands at 1 k-point) to 11 min (bands at 320 k-points) on 16 vCPUs, summing to 24 min.", "BoltzTraP2, band interpolation and Boltzmann transport (20 atoms, 12 bands, 62 irreducible k-points): 3 s on 4 vCPUs (AMD EPYC).", "Together these used 6.4 vCPU-hours."]}}